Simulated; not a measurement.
{"formula": "Mn5Fe5Si2C2", "space_group": "Cmcm", "property": "magnetic ground state among collinear orders", "method": {"name": "r²SCAN", "program": "dft", "known_error": "On metals of V to Ni other than oxides and halides in our tests, it told rightly whether a magnet has a net moment or is an antiferromagnet in 82 of 96, made strong magnets' net moments 14% too large on average, and gave moments to 13 of 22 that have no magnetic order. Its competing phases and elements may have used any of our builds. Put on one zero, their energies agreed within 0.13 meV per atom in nine of ten, but about one magnetic run in fifty ended in another state."}, "notes": ["The moments are spins alone, and a site's is that within a sphere whose radius is about 0.4 of its atom's shortest bond.", "A label such as Mn1 counts that element's sites, in the structure's order.", "The polarisation is averaged over about 0.1 eV.", "Moments that are too large can reverse the polarisation's sign, as they do in iron.", "r²SCAN puts the magnetic metals Cr, Fe and Co too low in energy beside many of their compounds, so one that has been made can seem unstable, most of all where that element is among its competing phases.", "In our tests r²SCAN made most magnetic metals' net moments too large, a few by over half. A weak moment can be several times too large, and even a large one may not be real.", "r²SCAN's large moments on Mn made several metals' volumes over 5% too large in our tests."], "caution": "Some of these results are doubtful; see the notes after them.", "values": {"magnetic_order": "ferrimagnetic", "kind_of_order_is_decided_in_this_method": true, "net_moment_μB_per_formula_unit": 18.33, "magnetisation_T": 1.39, "site_moments_μB": {"Mn1": -3.74, "Mn2": 2.89, "Fe1": 2.36, "Fe3": 1.92, "Fe2": 1.99, "Si": -0.11, "C": -0.22}, "spin_polarisation_at_fermi_level_percent": 9, "list_of_orders": [{"order": "the ground state's order (spins opposed in none of the Fe2–Fe3 pairs at 2.33 Å, all of the Fe3–Mn1 pairs at 2.52 Å, none of the Fe1–Fe2 pairs at 2.53 Å, none of the Fe1–Mn2 pairs at 2.57 Å and none of the Mn2–Mn2 pairs at 2.65 Å)", "energy_meV_per_magnetic_atom": -22}, {"order": "parallel spins", "energy_meV_per_magnetic_atom": 0}, {"order": "spins opposed in none of the Fe2–Fe3 pairs at 2.33 Å, none of the Fe3–Mn1 pairs at 2.52 Å, none of the Fe1–Fe2 pairs at 2.53 Å, none of the Fe1–Mn2 pairs at 2.57 Å and all of the Mn2–Mn2 pairs at 2.65 Å", "energy_meV_per_magnetic_atom": 5.2}, {"order": "Fe opposed to Mn (spins opposed in none of the Fe2–Fe3 pairs at 2.33 Å, all of the Fe3–Mn1 pairs at 2.52 Å, none of the Fe1–Fe2 pairs at 2.53 Å, all of the Fe1–Mn2 pairs at 2.57 Å and none of the Mn2–Mn2 pairs at 2.65 Å)", "energy_meV_per_magnetic_atom": 107}, {"order": "spins opposed in all of the Fe2–Fe3 pairs at 2.33 Å, all of the Fe3–Mn1 pairs at 2.52 Å, none of the Fe1–Fe2 pairs at 2.53 Å, all of the Fe1–Mn2 pairs at 2.57 Å and none of the Mn2–Mn2 pairs at 2.65 Å", "energy_meV_per_magnetic_atom": 126}]}, "structure": {"cell": {"a": 10.175, "b": 8.12, "c": 7.446}, "sites": [["Mn", "4c", 0, 0.0368, 0.25], ["Mn", "16h", 0.1485, 0.1617, 0.5593], ["Fe", "4c", 0, 0.6504, 0.25], ["Fe", "8e", 0.3757, 0, 0], ["Fe", "8g", 0.1202, 0.3217, 0.25], ["Si", "8g", 0.2453, 0.5894, 0.25], ["C", "8f", 0, 0.312, 0.0332]], "relaxed_in": "r²SCAN", "starting_structure": "a calculated one from the Materials Project"}, "ground_state": {"method": "r²SCAN", "program": "dft", "energy_above_hull_meV_per_atom": 38}, "notes_on_the_results": {"notes": ["By their coarse meshes of k-points, the list's energies can be several meV off.", "The crystal's relaxation began in space group Cmc2_1 with 28 atoms in the primitive cell, and ended within 0.03 Å of the higher symmetry of space group Cmcm.", "Spins are parallel out to 2.57 Å, and opposed in all of the Fe3–Mn1 pairs at 2.62 Å and in all of the Mn1–Mn2 pairs at 2.63 Å.", "This is the lowest state found from 87 collinear starts. The list's distances and energies, per Mn or Fe atom, are from rougher runs with fewer k-points, on the structure relaxed from parallel spins. With the two compared states relaxed and with the full k-points, this state lies 40 meV per Mn or Fe atom below parallel spins. The list leaves out further states, from +12.5 up."]}}